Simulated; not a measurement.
{"formula": "KGeSe3", "space_group": "P-1", "property": "spin–orbit splittings at the band edges", "method": {"name": "r²SCAN with spin–orbit coupling", "program": "dft", "known_error": "In our tests on 11 semiconductors with no atom heavier than tellurium, r²SCAN's split-off energies were typically 5% under the measured ones (in Carrier and Wei, arXiv:cond-mat/0403409), while its gaps are usually too narrow, and its spin splittings have had only one test against measurement (Sakano et al., arXiv:1205.3005)."}, "notes": ["The bands, and so the gap, were made self-consistent with spin–orbit coupling, with no atom moved.", "The crystal has an inversion, which with time reversal keeps every level twofold, so no band's spins are split.", "Coordinates of k are in the reciprocal axes of the conventional cell.", "The remaining notes are on the crystal's structure and ground state.", "The gap in r²SCAN+rVV10 is typically 20 to 30% too narrow, by our tests."], "structure": {"cell": {"a": 6.819, "b": 7.328, "c": 7.141, "alpha": 105.04, "beta": 102.71, "gamma": 115.08}, "sites": [["K", "2i", 0.223, 0.3347, 0.1945], ["Ge", "2i", 0.1501, 0.8862, 0.438], ["Se", "2i", 0.2017, 0.6592, 0.6069], ["Se", "2i", 0.2606, 0.2306, 0.7011], ["Se", "2i", 0.2963, 0.8954, 0.1799]], "relaxed_in": "r²SCAN+rVV10", "starting_structure": "a calculated one from the Alexandria database"}, "values": {"r²SCAN_gap_without_the_coupling_eV": 1.62, "r²SCAN_gap_with_the_coupling_eV": 1.61, "valence_top_at": "zone-boundary point k = (0.5, 0, −0.5)", "conduction_bottom_at": "near k = (0.08, 0.13, −0.02)", "valence_spin_splitting_meV": 0, "valence_spin_splitting_coefficient_α_eV_Å": 0, "conduction_spin_splitting_meV": 0, "conduction_spin_splitting_coefficient_α_eV_Å": 0}, "ground_state": {"method": "r²SCAN+rVV10", "program": "dft", "energy_above_hull_meV_per_atom": 18, "magnetic_order": "none"}, "notes_on_the_results": {"notes": ["Without the coupling, neither edge is a threefold level that lies clear of the other bands, so no split-off energy is given."]}, "run_times": {"this_property": ["r²SCAN single point (10 atoms, 36 k-points): 22 s on 4 vCPUs (Intel Xeon).", "r²SCAN single point (10 atoms, 150 k-points): 16 s on 16 vCPUs (Intel Xeon).", "r²SCAN single point with band energies, 2 runs (10 atoms, 36 k-points): 6 s (bands at 75 k-points) and 16 s (bands at 154 k-points) on 16 vCPUs.", "r²SCAN single point with band energies, 2 runs (10 atoms, 36 k-points): 24 s (bands at 15 k-points) and 35 s (bands at 30 k-points) on 4 vCPUs (Intel Xeon).", "r²SCAN+SOC single point with band energies (10 atoms, 36 k-points, with a search for the band edges over many further k-points): 25 s on 16 vCPUs (Intel Xeon).", "Together these used 22 vCPU-minutes."]}}